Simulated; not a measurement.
{"formula": "Cs3Bi2Br9", "space_group": "P-3m1", "property": "large polarons", "method": {"name": "r²SCAN+rVV10, by Fröhlich's model and Feynman's solution of it, from the band masses, the Born charges and the vibrations at Γ, with the response to a field in r²SCAN", "program": "dft", "known_error": "In our tests on six simple semiconductors and halides, the electrons' coupling lay within 20% of the value that follows from measurements in five (listed by Devreese, arXiv:cond-mat/0004497) and was half of it in CuCl (whose measured phonon we took from memory), and holes, edges of d or f bands and compounds of Pb, Bi or Po weren't tested."}, "notes": ["Spin–orbit coupling is left out. Where an edge is made of the levels of Bi or Br, other than s levels, it can change that carrier's mass severalfold, and the other values change with the mass.", "Masses are in electron masses, at the polar phonons' energy from each band edge, and α is the Fröhlich coupling. The model leaves out short-range forces, which can trap a carrier whatever its α.", "Here k is in the reciprocal vectors of the cell that is given.", "The remaining notes are on the crystal's structure and ground state.", "Without spin–orbit coupling, the gap in r²SCAN+rVV10 of a compound of Pb, Bi or Po can be far wider than the real one, as it is in PbTe and Bi₂Te₃.", "With spin–orbit coupling a gap in r²SCAN+rVV10 is usually too narrow, so it needn't be nearer the real one than the gap without."], "caution": "Some of these results are doubtful; see the notes after them.", "values": {"electron_frohlich_coupling": null, "electron_polaron_binding_meV": null, "electron_polaron_mass_m_e": null, "hole_frohlich_coupling": null, "hole_polaron_binding_meV": null, "hole_polaron_mass_m_e": null, "mean_longitudinal_polar_phonon_meV": null}, "structure": {"cell": {"a": 7.896, "c": 9.798}, "sites": [["Cs", "1a", 0, 0, 0], ["Cs", "2d", "1/3", "2/3", 0.336], ["Bi", "2d", "1/3", "2/3", 0.8068], ["Br", "3e", 0.5, 0, 0], ["Br", "6i", 0.1638, 0.8362, 0.6593]], "relaxed_in": "r²SCAN+rVV10", "starting_structure": "a measured one from the Crystallography Open Database"}, "ground_state": {"method": "r²SCAN+rVV10", "program": "dft", "energy_above_hull_meV_per_atom": 0, "magnetic_order": "none"}, "notes_on_the_results": {"notes": ["A polar vibration is so soft that the coupling depends on small errors in the forces. The lowest polar one lies at 16 cm⁻¹, and its kinetic energy is 95% Br. Adding (2.5 meV)² to the square of each vibration's energy changes the coupling by more than our limit of 8%.", "ε∞ is 3.89 and ε₀ is 9.52, and 1/ε∞ − 1/ε₀, as a mean over directions, is 0.152. The longitudinal polar modes that screen most lie between 6 and 24 meV. One mean stands for them only roughly. Of all this, only ε∞ counts as a value.", "Electrons, at Γ: the conductivity mass is 0.38, and α uses ⟨√m⟩² = 0.39. Summed over the polar modes, α is 2.97, and with a mean phonon of 15 meV the length √(ħ/2mω) is 25.4 Å. The polaron is bound by 46.8 meV, and its mass is 0.73. Another valley at a point near k = (0, 0.26, 0.36), 0.14 eV further from the gap, is left out. None of these numbers for the electrons counts as a value, since they rest on that soft vibration.", "Holes, at a point near k = (0.11, 0.11, 0): the conductivity mass is 1.2, and α uses ⟨√m⟩² = 1.4. Summed over the polar modes, α is 5.54, and with a mean phonon of 15 meV the length √(ħ/2mω) is 13.5 Å. The polaron is bound by 93.2 meV, and its mass is 16. With the band's anisotropy, the coupling is taken to add to the polaron's mass as α = 6.92 would in a round band. By direction and band, the masses run from about 0.60 to 5.0 or more, so one mass stands for them only roughly. The polaron's binding and mass are unsure, since so strongly coupled a carrier may well trap itself and hop, which a large polaron's model doesn't describe. None of these numbers for the holes counts as a value, since they rest on that soft vibration.", "The lowest vibration at Γ, at 16 cm⁻¹, is too near zero to tell whether the crystal would distort."]}, "run_times": {"this_property": ["r²SCAN+rVV10 finite-difference Γ-point phonons with their ground state (14 atoms, 36 k-points): 50 s on 16 vCPUs (AMD EPYC).", "r²SCAN DFPT permittivity and Born charges with their ground state (14 atoms, 36 k-points, further k-points of its own for the field's response): 15 s on 16 vCPUs (AMD EPYC).", "r²SCAN+rVV10 single point with band energies, 2 runs (14 atoms, 18 k-points): 18 s (bands at 56 k-points) and 19 s (bands at 197 k-points) on 16 vCPUs (AMD EPYC).", "r²SCAN+rVV10 single point with band energies, 4 runs (14 atoms, 18 k-points): from 10 s (bands at 1 k-point) to 11 s (bands at 12 k-points) on 4 vCPUs (AMD EPYC), summing to 43 s.", "Together these used 30 vCPU-minutes."]}}